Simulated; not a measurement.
{"formula": "Hg", "space_group": "R-3m", "property": "Bader charges", "method": {"name": "r²SCAN, with Bader's analysis of the density", "program": "our DFT code", "known_error": "In our tests on over 100 crystals, our DFT code's and VASP's mean charges of an element differed by 0.01 e in the median, and by about 0.3 e at most, in perchlorates, where our DFT code's match a calculation with all the electrons."}, "notes": ["A Bader charge is not an oxidation state: in a salt it's usually smaller, and in an alloy it also counts how the atoms share the space.", "Our own script averages the atoms' charges, and gives any maximum of the density on a bond between two like atoms of a non-metal or metalloid to those atoms.", "Electrons between the atoms, as in an electride, count as an atom's unless the density has a maximum there.", "The values leave out spin–orbit coupling.", "The remaining notes are on the crystal's structure and ground state.", "A real form can lie above another if it is made at high pressure or temperature. DFT can also misrank two forms, as r²SCAN puts rutile above anatase, and hcp Co above bcc."], "caution": "The crystal's structure or ground state is in some doubt; see the notes after the results.", "structure": {"cell": {"a": 3.953, "c": 5.983}, "sites": [["Hg", "3a", 0, 0, 0]], "relaxed_in": "r²SCAN", "starting_structure": "a measured one from the Crystallography Open Database"}, "values": {"mean_charges_e": {"Hg": 0.0}, "mean_basin_volumes_Å3": {"Hg": 27.0}}, "ground_state": {"method": "r²SCAN", "program": "our DFT code", "energy_above_hull_meV_per_atom": 6, "magnetic_order": "none"}, "notes_on_the_results": {"notes": ["The remaining notes are on the crystal's structure and ground state.", "The crystal's relaxation moved far from the starting structure.", "Its volume ends 16% larger and its cell's a ends 14% longer than in the measured structure from which it began, which is beyond the usual error.", "The crystal lies 6 meV per atom above another structure of this formula, one from the Materials Project in space group I4/mmm."]}, "run_times": {"this_property": ["Our DFT code, r²SCAN single point with Bader charges (1 atom, 8,788 k-points): 7 s on 4 vCPUs (AMD EPYC)."]}}